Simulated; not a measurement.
{"formula": "BaCaAs2O7", "space_group": "P-1", "property": "refractive index and optical absorption", "method": {"name": "r²SCAN by independent particles, moved to HSE06's gap, without excitons, local fields, phonons or spin–orbit coupling", "program": "dft", "known_error": "In our tests on 54 crystals with direct gaps over 1.2 eV, it missed the refractive index measured below the gap by 3% on average, while Abbe numbers were about a quarter too high, and absorption near the edge was often only half the measured."}, "notes": ["The remaining notes are on the crystal's structure and ground state.", "The gap in r²SCAN is typically 20 to 30% too narrow, by our tests."], "values": {"refractive_index_at_long_wavelengths": 1.72, "electronic_permittivity": 2.97, "refractive_index_at_589_nm": 1.74, "refractive_index_at_589_nm_by_polarisation": {"at 35° from a": 1.74, "along c": 1.74, "at 43° from b": 1.75}, "birefringence_at_long_wavelengths": 0.015, "birefringence_at_589_nm": 0.015, "abbe_number": 54, "onset_of_direct_absorption_at_1_per_μm_eV": 6.16, "onset_above_band_gap_eV": 0.39, "onset_of_direct_absorption_at_10_per_μm_eV": 6.67, "direct_absorption_at_589_nm_per_μm": 0, "efficiency_of_an_ideal_solar_cell_0.5_μm_thick_by_direct_absorption_percent": 0.0}, "structure": {"cell": {"a": 5.942, "b": 7.29, "c": 7.833, "alpha": 101.17, "beta": 90.28, "gamma": 95.83}, "sites": [["Ba", "2i", 0.22, 0.2685, 0.4336], ["Ca", "2i", 0.195, 0.1611, 0.8966], ["As", "2i", 0.2844, 0.6661, 0.8946], ["As", "2i", 0.3, 0.7704, 0.3112], ["O", "2i", 0.0824, 0.9013, 0.321], ["O", "2i", 0.0892, 0.8181, 0.8868], ["O", "2i", 0.2212, 0.4514, 0.7776], ["O", "2i", 0.2705, 0.6132, 0.1075], ["O", "2i", 0.2817, 0.6375, 0.462], ["O", "2i", 0.4499, 0.1015, 0.681], ["O", "2i", 0.4549, 0.233, 0.1254]], "relaxed_in": "r²SCAN", "starting_structure": "a guess, made by putting other elements into another crystal's structure, and relaxing or resizing it with learned potentials"}, "ground_state": {"method": "r²SCAN", "program": "dft", "energy_above_hull_meV_per_atom": 0, "magnetic_order": "none"}, "notes_on_the_results": {"notes": ["Every transition is moved up by 1.21 eV, which makes the least direct gap 5.88 eV, as in HSE06. The band gap in HSE06 is 5.77 eV, and without phonons nothing is absorbed between the two.", "The transition across r²SCAN's least direct gap, at Γ, is weak: its Kane energy 2|p|²/m is 0.20 eV, as a mean over polarisations. That is summed over the 2 transitions within about 0.03 eV of the lowest. The first transition at that point whose mean Kane energy is 1 eV or more lies 0.30 eV higher.", "Some polarisation reaches 1 per μm at 6.09 eV, and at 6.28 eV all of them do, a spread of 0.20 eV. The first polarisation lies at 43° from a and the last at 38° from a, 62° apart.", "Up to 13 eV, the mean ε₂, smoothed, has peaks of 2.4 at 8.4 eV and 4.1 at 11.6 eV.", "The onsets share the error of HSE06's gap. In our tests on crystals other than halides to which it gave 4 to 6 eV, HSE06 missed 14 measured band gaps by 0.4 eV on average, nearly always too narrow, and 28 edges of absorption by as much, either way."]}, "run_times": {"this_property": ["HSE06 single point with band energies (22 atoms, 18 k-points, bands at 6 k-points): 30 s on 16 vCPUs (AMD EPYC).", "r²SCAN single point with independent-particle optics, 2 runs (22 atoms, 60 k-points): 20 s (1 k-point for the optics, 64 empty bands) and 4.9 min (90 empty bands) on 16 vCPUs (AMD EPYC).", "Together these used 92 vCPU-minutes."]}}